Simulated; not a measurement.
{"formula": "TlCdHfF7", "space_group": "Cmcm", "property": "spin–orbit splittings at the band edges", "method": {"name": "r²SCAN with spin–orbit coupling", "program": "dft", "known_error": "In our tests on 11 semiconductors with no atom heavier than tellurium, r²SCAN's split-off energies were typically 5% under the measured ones (in Carrier and Wei, arXiv:cond-mat/0403409), while its gaps are usually too narrow, and its spin splittings have had only one test against measurement (Sakano et al., arXiv:1205.3005)."}, "notes": ["The bands, and so the gap, were made self-consistent with spin–orbit coupling, with no atom moved.", "The crystal has an inversion, which with time reversal keeps every level twofold, so no band's spins are split.", "Coordinates of k are in the reciprocal axes of the conventional cell.", "The remaining notes are on the crystal's structure and ground state.", "The gap of a halide in r²SCAN is typically 25 to 35% too narrow, by our tests.", "With spin–orbit coupling a gap in r²SCAN is usually too narrow, so it needn't be nearer the real one than the gap without."], "structure": {"cell": {"a": 6.815, "b": 11.052, "c": 8.491}, "sites": [["Tl", "4a", 0, 0, 0], ["Cd", "4c", 0, 0.3082, 0.25], ["Hf", "4c", 0, 0.6932, 0.25], ["F", "4c", 0, 0.5101, 0.25], ["F", "8f", 0, 0.2967, 0.5141], ["F", "8g", 0.1767, 0.8489, 0.25], ["F", "8g", 0.2055, 0.1415, 0.25]], "relaxed_in": "r²SCAN", "starting_structure": "a calculated one from the Materials Project"}, "values": {"r²SCAN_gap_without_the_coupling_eV": 5.59, "r²SCAN_gap_with_the_coupling_eV": 5.38, "valence_top_at": "zone-boundary point k = (0, 1, 0)", "conduction_bottom_at": "zone-boundary point k = (0, 1, 0)", "valence_spin_splitting_meV": 0, "valence_spin_splitting_coefficient_α_eV_Å": 0, "conduction_spin_splitting_meV": 0, "conduction_spin_splitting_coefficient_α_eV_Å": 0}, "ground_state": {"method": "r²SCAN", "program": "dft", "energy_above_hull_meV_per_atom": 0, "magnetic_order": "none"}, "notes_on_the_results": {"notes": ["Without the coupling, neither edge is a threefold level that lies clear of the other bands, so no split-off energy is given."]}, "run_times": {"this_property": ["r²SCAN+SOC single point with band energies (20 atoms, 36 k-points, with a search for the band edges over many further k-points): 47 s on 16 vCPUs (Intel Xeon)."]}}